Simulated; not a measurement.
{"formula": "Ti3NiPd2", "space_group": "Cmmm", "property": "electric field gradients and quadrupole couplings", "method": {"name": "r²SCAN", "program": "our DFT code", "known_error": "In our tests on 74 crystals, none a known magnet or with a U, 83 quadrupole couplings lay typically 10% from the measured ones, but small ones can be far off, and in four salts with nearly degenerate d orbitals Fe's Mössbauer splittings were mostly 1.6 to 3 times too large."}, "notes": ["The gradients are for atoms at rest. Vzz is the tensor's principal value of largest size. A coupling is the size of eQVzz/h, for the isotope's tabulated quadrupole moment Q (Stone, IAEA, INDC(NDS)-0833, 2021). A site's number counts its element's sites in the structure's order.", "The gradient at Ni is less sure than the known error says. In our repeats of gradients over 0.3 × 10²¹ V/m² that passed our other checks, our DFT code's and VASP's sizes differed by over a quarter at 17 of 48 sites of Ni and 12 of 44 of Ir, against 4% of all others.", "The gradients are those of the magnetic state, whose order, uneven filling of the orbitals or slight distortion can give a site a gradient or an asymmetry that the structure's symmetry forbids. Where it makes a site's atoms differ, the largest is given. An NQR line leaves out the hyperfine field of that order, which would split it.", "The remaining notes are on the crystal's structure and ground state.", "r²SCAN can give a metal moments that are too large, or that the real one lacks, and can choose the wrong order."], "caution": "Some of these results are doubtful; see the notes after them.", "structure": {"cell": {"a": 3.966, "b": 11.933, "c": 7.48}, "sites": [["Ti", "4k", 0, 0, 0.2451], ["Ti", "8n", 0, 0.3299, 0.236], ["Ni", "4i", 0, 0.1677, 0], ["Pd", "2b", 0.5, 0, 0], ["Pd", "2c", 0.5, 0, 0.5], ["Pd", "4j", 0, 0.1669, 0.5]], "relaxed_in": "r²SCAN", "starting_structure": "a calculated one from the Alexandria database"}, "values": {"sites": {"Ti1": {"Vzz_1e21_V_per_m2": -0.34, "asymmetry": 0.59, "Vzz_axis": "along b", "isotope": "49Ti", "quadrupole_coupling_size_MHz": 2.03, "highest_NQR_line_MHz": 0.419}, "Ti2": {"Vzz_1e21_V_per_m2": -0.19, "asymmetry": 0.86, "Vzz_axis": "along a", "isotope": "49Ti", "quadrupole_coupling_size_MHz": 1.12, "highest_NQR_line_MHz": 0.221}, "Ni": {"Vzz_1e21_V_per_m2": -1.04, "asymmetry": 0.06, "isotope": "61Ni", "quadrupole_coupling_size_MHz": 4.06, "highest_NQR_line_MHz": 2.03}, "Pd1": {"Vzz_1e21_V_per_m2": -0.58, "asymmetry": 0.56, "isotope": "105Pd", "quadrupole_coupling_size_MHz": 9.19, "highest_NQR_line_MHz": 2.61}, "Pd2": {"Vzz_1e21_V_per_m2": 2.79, "asymmetry": 0.41, "isotope": "105Pd", "quadrupole_coupling_size_MHz": 44.6, "highest_NQR_line_MHz": 13.0}, "Pd3": {"Vzz_1e21_V_per_m2": 1.61, "asymmetry": 0.22, "isotope": "105Pd", "quadrupole_coupling_size_MHz": 25.8, "highest_NQR_line_MHz": 7.65}}}, "ground_state": {"method": "r²SCAN", "program": "our DFT code", "energy_above_hull_meV_per_atom": 50, "magnetic_order": "antiferromagnetic", "kind_of_order_is_decided_in_this_method": false}, "notes_on_the_results": {"notes": ["At Ti2, a coarser mesh of k-points changes the gradient by 8%.", "The gradient at Pd1, Pd2 and Pd3 is what is left of large parts that cancel. In our repeats of gradients over 0.3 × 10²¹ V/m² that passed our other checks, our DFT code's and VASP's sizes differed by over a quarter at 3 of 36 sites of Pd and 12 of 55 of Pt.", "At Ni, Pd1, Pd2 and Pd3, a coarser mesh of k-points may change the gradient by up to a quarter, or by 0.04 × 10²¹ V/m² where it is small.", "Where the asymmetry is near 1, Vzz's sign and axis say little.", "The remaining notes are on the crystal's structure and ground state.", "The magnetic order is undecided, since the lowest states are too close to rank with confidence."]}, "run_times": {"this_property": ["Our DFT code, r²SCAN single point with electric field gradients, 2 runs (12 atoms, spin-polarised): 2.9 min (540 k-points) and 3.5 min (1,120 k-points) on 16 vCPUs (Intel Xeon)."]}}